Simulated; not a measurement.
{"material": "amorphous SiO₂/largely crystalline HfO₂ with an oxide layer of In, at 3.6×10¹⁴ cations/cm²", "family": "thinner and thicker dipole layers between amorphous silica and largely crystalline hafnia", "design": {"dopant": "In", "codopant": null, "share": 50, "cations": 4}, "added_cations_1e14_per_cm2": {"In": 3.63}, "method": "Learned potentials made this structure. NEP89 quenched the two films, and PET-MAD relaxed them, and then, with every mass set to 25 u, melted the middle of the stack at 5000 K, held it at 3200 K for 4.5 ps, cooled it to 1400 K in 9 ps and then to 100 K, and relaxed it. r²SCAN at 500 eV (PAW, Γ point, dipole correction) then relaxed it for up to 12 steps, towards 0.12 eV/Å. Atoms tagged 0 stayed where the potentials put them, and those tagged 2 moved as one body. The undoped stacks' and crystalline oxides' values were calculated beforehand in the DFT code, with the same PAW files. A threshold shift is the vacuum step of a blank, which is the same stack with a layer of HfO₂, less this stack's. The blank's layer has as many cations as this one. What HSE06 adds to the blank is taken from a blank with eight. No cell was tested for whether bonds still join the silica to the hafnia.", "check_against_measurements": "At this dose the method failed its check. With La, Al and Y, mean shifts from the blank were 0.165 V off, where predicting no shift gives 0.166, though the three came out in the measured order. From the stack with no layer, which wasn't the check's zero, they were 0.05 V off. The measured values were interpolated or scaled from other doses, and the other elements and quantities are unchecked at this one. No measured shift was compared for In.", "limits": "There is no silicon channel, gate metal or fixed charge, and the layer was put at the interface by hand. The potentials have no explicit long-range electrostatics. PET-MAD's energies favour large dipoles more than r²SCAN's do, so it probably exaggerates differences between layers. The slab's free faces can set its gap. The melt's height is fixed by an assumed volume for each oxide, which the added thickness mostly repeats.", "note": "This is one small glass. Its step scatters from glass to glass by 0.6 to 1.2 V, depending on the layer, so only the mean of many is a prediction. A state's shares are as the DFT code divides it among the atoms, and another division would give other shares.", "zero_of_the_shifts": "The blank only adds HfO₂ to HfO₂, which should shift nothing, yet its vacuum step lies 0.21 ± 0.05 V from that of the stack with no layer, for an unknown cause. So the zero of these shifts is unsure by about that much, and those from the blank were mostly more negative than the measured ones. This layer's mean shift is negative from the blank and positive from the stack with no layer, so the calculation doesn't show which way it moves a threshold.", "threshold_shift_of_all_cells_V": {"mean": -0.152, "standard_error": 0.062, "cells": 127, "mean_from_the_stack_with_no_layer": 0.06}, "r2SCAN": {"vacuum_step_hafnia_less_silica_eV": -2.04, "slab_gap_eV": 3.77, "highest_filled_state_shares": {"O": 0.94, "Si": 0.0, "Hf": 0.05, "In": 0.01}, "lowest_empty_state_shares": {"O": 0.53, "Si": 0.03, "Hf": 0.18, "In": 0.26}, "threshold_shift_V": 0.402, "largest_force_left_eV_per_angstrom": 0.234, "dopants": {"In": {"effective_coordination_number": 4.62, "oxygen_bond_angstrom": 2.108, "share_of_its_oxygens_on_Si": 0.53, "share_of_its_oxygens_on_Hf": 0.74}}, "Si_O_Si_bridges": 41, "oxygens_on_one_Si": 14, "O_O_bonds": 0}, "HSE06_on_that_structure": {"vacuum_step_hafnia_less_silica_eV": -2.181, "slab_gap_eV": 4.845}, "structure_from_the_learned_potentials": {"cell_angstrom": [10.5, 10.5, 28.0], "elements": "O O Si O Si O Si O O O O Si O Si O O Si O O O O O O Si O O O O Si O O O Si Si Si O O Si O O Si O Si O O Si Si O O Si O Si Si O Si Si O O O O O O O O O O O Si O O Si Si O O Hf Hf O O O Hf Hf O O O O Hf Hf O Hf O Hf Hf O O O O O O O Hf Hf O O O O O O O O O Hf Hf O O O Hf Hf O O Hf O Hf O O O O Hf O Hf Hf O Hf Hf O O O O O Hf O Hf O O O O In O O In In O In O O", "tags": "0000110011101101010100000011000010000101101100111010111101000110010010101112212211121221222121112122111121111221121212222122211122211222121212211111111111", "positions_angstrom": [[2.664, 7.051, 7.657], [5.564, 3.476, 8.129], [6.219, 0.589, 7.159], [2.446, 10.055, 9.069], [3.963, 4.356, 12.086], [0.045, 7.642, 12.402], [6.163, 3.412, 6.628], [1.375, 8.033, 5.625], [4.596, 0.177, 11.75], [6.664, 6.486, 10.173], [4.44, 4.345, 16.556], [8.824, 4.387, 7.446], [4.742, 5.802, 11.983], [6.157, 1.237, 14.407], [7.292, 1.156, 8.271], [1.795, 3.412, 15.19], [5.41, 6.345, 6.135], [4.145, 7.215, 9.939], [6.736, 7.254, 5.826], [6.119, 1.989, 10.457], [0.376, 8.959, 7.876], [8.032, 5.595, 8.126], [9.531, 3.603, 8.687], [0.558, 3.048, 8.709], [3.46, 4.846, 8.707], [6.916, 9.828, 6.424], [4.477, 3.865, 13.584], [4.202, 3.586, 10.682], [0.179, 8.973, 6.278], [4.008, 6.889, 5.441], [3.392, 2.081, 8.729], [5.607, 4.732, 5.811], [9.8, 3.11, 11.33], [7.649, 8.38, 6.616], [3.836, 6.4, 8.584], [9.908, 4.815, 6.306], [5.872, 1.86, 6.162], [6.985, 6.575, 15.862], [5.21, 6.528, 7.733], [7.241, 10.421, 10.681], [6.08, 0.74, 11.533], [7.77, 8.082, 8.227], [5.363, 6.966, 11.0], [1.315, 7.652, 9.991], [9.162, 8.438, 5.979], [3.307, 0.58, 8.107], [7.909, 6.809, 9.203], [6.734, 1.238, 12.912], [9.371, 4.654, 11.731], [0.934, 4.253, 6.2], [2.084, 5.246, 17.067], [4.21, 3.451, 8.993], [7.516, 1.349, 9.856], [3.334, 9.096, 13.442], [1.148, 9.139, 9.265], [3.672, 0.171, 13.098], [0.987, 2.714, 5.579], [2.272, 0.848, 12.84], [1.383, 4.032, 7.73], [1.86, 5.415, 5.567], [4.829, 0.07, 7.855], [0.705, 3.044, 10.337], [8.735, 2.163, 10.512], [2.594, 0.757, 6.652], [7.766, 3.491, 6.647], [6.783, 10.48, 15.212], [0.278, 0.039, 5.771], [2.464, 6.873, 6.037], [5.726, 8.121, 12.043], [0.528, 1.597, 7.96], [10.398, 7.931, 10.81], [1.073, 1.298, 6.43], [10.182, 3.195, 18.909], [2.442, 2.983, 18.266], [8.626, 5.008, 18.452], [2.478, 8.461, 22.139], [1.008, 8.464, 20.745], [10.15, 2.414, 12.732], [8.979, 8.472, 20.538], [2.48, 1.459, 22.138], [3.582, 8.554, 18.327], [2.494, 0.078, 17.935], [7.132, 7.986, 16.762], [1.333, 10.212, 22.559], [10.439, 1.459, 16.91], [2.479, 4.957, 22.136], [10.396, 3.21, 21.023], [7.735, 3.002, 18.144], [7.733, 4.962, 22.123], [3.777, 6.71, 22.508], [5.142, 6.711, 21.033], [0.838, 3.363, 17.073], [3.776, 10.21, 22.514], [9.919, 4.787, 16.86], [4.5, 8.841, 16.633], [6.589, 2.617, 15.127], [8.979, 1.461, 20.541], [2.978, 6.694, 14.34], [1.011, 4.96, 20.74], [5.14, 10.211, 21.035], [3.594, 4.844, 18.376], [4.334, 6.687, 18.755], [4.969, 3.32, 18.873], [10.09, 6.627, 18.855], [3.725, 8.465, 20.552], [7.721, 10.272, 18.203], [9.801, 8.468, 16.925], [5.477, 6.472, 15.266], [5.283, 1.401, 17.088], [6.254, 8.462, 20.739], [5.143, 3.21, 21.032], [3.3, 4.795, 14.926], [7.582, 6.627, 18.925], [6.257, 1.459, 20.746], [8.018, 6.562, 14.621], [10.398, 6.711, 21.021], [8.556, 8.277, 18.461], [9.03, 6.714, 22.491], [6.586, 10.209, 22.557], [7.732, 8.462, 22.124], [8.982, 4.963, 20.538], [6.169, 3.307, 16.892], [1.332, 3.211, 22.559], [9.028, 10.214, 22.501], [3.729, 1.458, 20.552], [10.214, 10.222, 18.914], [0.766, 9.901, 17.056], [2.385, 4.477, 12.55], [7.734, 1.46, 22.128], [10.394, 10.214, 21.026], [3.777, 3.207, 22.508], [3.82, 1.447, 18.462], [6.123, 9.907, 16.948], [6.257, 4.962, 20.738], [6.587, 3.215, 22.554], [1.335, 6.708, 22.554], [7.168, 5.201, 16.798], [9.027, 3.213, 22.494], [1.493, 8.057, 13.902], [3.728, 4.957, 20.552], [9.041, 1.406, 18.454], [1.01, 1.462, 20.743], [6.588, 6.713, 22.552], [1.799, 8.152, 17.608], [4.913, 10.136, 18.929], [4.83, 7.654, 13.799], [10.481, 9.537, 10.386], [1.094, 9.465, 15.136], [1.557, 2.654, 13.214], [9.436, 5.872, 13.376], [0.424, 6.561, 14.738], [0.489, 6.665, 16.862], [9.165, 7.101, 10.196], [4.539, 0.899, 14.282]]}, "structure_after_r2SCAN": {"cell_angstrom": [10.5, 10.5, 28.0], "elements": "O O Si O Si O Si O O O O Si O Si O O Si O O O O O O Si O O O O Si O O O Si Si Si O O Si O O Si O Si O O Si Si O O Si O Si Si O Si Si O O O O O O O O O O O Si O O Si Si O O Hf Hf O O O Hf Hf O O O O Hf Hf O Hf O Hf Hf O O O O O O O Hf Hf O O O O O O O O O Hf Hf O O O Hf Hf O O Hf O Hf O O O O Hf O Hf Hf O Hf Hf O O O O O Hf O Hf O O O O In O O In In O In O O", "tags": "0000110011101101010100000011000010000101101100111010111101000110010010101112212211121221222121112122111121111221121212222122211122211222121212211111111111", "positions_angstrom": [[2.664, 7.051, 7.657], [5.564, 3.476, 8.129], [6.219, 0.589, 7.159], [2.446, 10.055, 9.069], [4.232, 3.986, 12.044], [0.174, 7.144, 12.264], [6.163, 3.412, 6.628], [1.375, 8.033, 5.625], [4.636, -0.452, 11.379], [6.687, 6.465, 10.184], [4.664, 3.245, 16.36], [8.824, 4.387, 7.446], [4.828, 5.486, 11.952], [6.193, 0.042, 14.182], [7.292, 1.156, 8.271], [2.116, 2.523, 14.96], [5.41, 6.345, 6.135], [4.179, 7.094, 10.018], [6.736, 7.254, 5.826], [6.296, 1.552, 10.71], [0.376, 8.959, 7.876], [8.032, 5.595, 8.126], [9.531, 3.603, 8.687], [0.558, 3.048, 8.709], [3.46, 4.846, 8.707], [6.916, 9.828, 6.424], [4.847, 3.306, 13.394], [4.415, 3.356, 10.596], [0.179, 8.973, 6.278], [4.008, 6.889, 5.441], [3.392, 2.081, 8.729], [5.607, 4.732, 5.811], [9.815, 2.845, 11.215], [7.649, 8.38, 6.616], [3.836, 6.4, 8.584], [9.908, 4.815, 6.306], [5.872, 1.86, 6.162], [7.052, 5.458, 15.723], [5.21, 6.528, 7.733], [7.311, 9.958, 10.284], [6.175, 0.026, 11.332], [7.77, 8.082, 8.227], [5.389, 6.766, 11.099], [1.378, 7.532, 9.874], [9.162, 8.438, 5.979], [3.307, 0.58, 8.107], [7.908, 6.801, 9.196], [6.904, 0.018, 12.76], [9.146, 4.303, 11.443], [0.934, 4.253, 6.2], [2.288, 4.197, 16.918], [4.21, 3.451, 8.993], [7.593, 1.044, 9.838], [3.306, 8.385, 13.064], [1.179, 9.073, 9.261], [3.674, -0.553, 12.704], [0.987, 2.714, 5.579], [2.331, 0.256, 12.478], [1.383, 4.032, 7.73], [1.86, 5.415, 5.567], [4.829, 0.07, 7.855], [0.758, 2.919, 10.316], [8.918, 1.733, 10.425], [2.594, 0.757, 6.652], [7.766, 3.491, 6.647], [6.53, 9.102, 14.89], [0.278, 0.039, 5.771], [2.464, 6.873, 6.037], [5.812, 7.738, 12.311], [0.528, 1.597, 7.96], [10.49, 7.729, 10.76], [1.073, 1.298, 6.43], [10.384, 2.052, 18.66], [2.637, 1.815, 17.947], [8.844, 3.823, 18.188], [2.664, 7.264, 21.887], [1.194, 7.267, 20.493], [10.28, 2.391, 12.7], [9.164, 7.275, 20.286], [2.666, 0.262, 21.886], [3.729, 7.359, 18.079], [2.663, -1.13, 17.791], [7.189, 6.854, 16.676], [1.518, 9.015, 22.307], [10.667, 0.337, 16.677], [2.665, 3.76, 21.884], [10.582, 2.013, 20.771], [7.922, 1.836, 17.906], [7.919, 3.766, 21.871], [3.963, 5.513, 22.257], [5.328, 5.514, 20.781], [1.08, 2.24, 16.709], [3.962, 9.013, 22.262], [10.13, 3.63, 16.574], [4.605, 7.738, 16.336], [6.799, 1.302, 14.995], [9.165, 0.264, 20.289], [3.173, 6.041, 14.413], [1.197, 3.763, 20.488], [5.326, 9.014, 20.784], [3.781, 3.675, 18.142], [4.532, 5.524, 18.509], [5.156, 2.115, 18.64], [10.279, 5.456, 18.586], [3.91, 7.268, 20.301], [7.935, 9.169, 17.924], [9.957, 7.324, 16.683], [5.544, 5.427, 15.119], [5.399, 0.227, 16.858], [6.44, 7.265, 20.488], [5.329, 2.013, 20.78], [3.63, 4.093, 14.783], [7.798, 5.426, 18.699], [6.442, 0.262, 20.494], [8.116, 5.611, 14.544], [10.584, 5.514, 20.77], [8.73, 7.101, 18.225], [9.215, 5.518, 22.239], [6.772, 9.012, 22.306], [7.917, 7.266, 21.872], [9.168, 3.766, 20.286], [6.336, 2.138, 16.682], [1.518, 2.014, 22.308], [9.214, 9.017, 22.249], [3.914, 0.261, 20.3], [10.383, 9.065, 18.685], [0.935, 8.762, 16.872], [2.668, 3.99, 12.592], [7.92, 0.263, 21.877], [10.58, 9.017, 20.774], [3.962, 2.01, 22.256], [3.957, 0.284, 18.228], [6.272, 8.787, 16.822], [6.442, 3.766, 20.486], [6.773, 2.018, 22.302], [1.521, 5.512, 22.302], [7.319, 4.042, 16.57], [9.213, 2.016, 22.242], [1.681, 7.226, 13.686], [3.914, 3.76, 20.3], [9.271, 0.293, 18.202], [1.196, 0.265, 20.492], [6.774, 5.516, 22.3], [1.96, 6.995, 17.365], [5.107, 8.922, 18.668], [4.973, 7.24, 14.136], [10.566, 9.37, 10.467], [1.251, 8.575, 14.949], [1.761, 2.112, 12.906], [9.521, 5.219, 13.18], [0.605, 5.634, 14.439], [0.654, 5.533, 16.55], [9.205, 7.013, 10.129], [4.562, 0.041, 13.959]]}, "run_times": ["melt and quench of 2 cells with the learned potential PET-MAD, 64 runs (154 atoms): 1,990 to 5,156 s each on 4 vCPUs (AMD EPYC, Intel Xeon).", "r²SCAN relaxation, 127 runs (154 atoms): 94 to 569 s each on 16 vCPUs (AMD EPYC, Intel Xeon).", "HSE06 single point, 4 runs (154 atoms): 332 to 412 s each on 16 vCPUs (AMD EPYC)."]}